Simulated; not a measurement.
{"material": "HfIr3", "structure_type": "space group Pm-3m", "space_group": "Pm-3m (221)", "method": "Plane-wave PAW DFT, on a perfect, fully ordered crystal. r²SCAN, PBEsol and RPBE each relaxed it at 0 K within its space group, and searched its primitive cell for a lower electronic or magnetic state. Each keeps its own lattice. The main method is r²SCAN, whose lattice and moments any further method takes, with no such search. Spin–orbit coupling is left out unless it's named. Each film or square line is a flawless single crystal at 295 K, with the bulk's bands, and with walls that are assumed to scatter every electron diffusely. Grain boundaries, liners, surface states and confinement are left out, so the narrowest widths only show that model's limit. It's solved in the relaxation-time approximation, in which each state takes the transport time of the nearest patch of the Fermi surface in the bulk's full Boltzmann solution for scattering by phonons. A mean is over 192 evenly spread orientations, as for long grains in series.", "lab_check": "This model passed its lab check on elemental metals' films. With diffuse faces the main method differed from 16 measured rises in resistivity of thin single-crystal films, of 6 elemental metals and nearly all from one laboratory, by 39% on average (12 too low), where our limit for passing is 50%, and gave about half of the one magnet's. It differed from 12 less certain values by a factor of 1.5 on average. An earlier study of this model missed a stricter limit on more films. Lines are unchecked. No compound has a firm check.", "conventional_cell_by_method": {"r²SCAN": {"a_A": 3.9425}, "PBEsol": {"a_A": 3.9237}, "RPBE": {"a_A": 3.9875}}, "primitive_cell_in_r²SCAN": {"vectors_A": [[3.9425, 0.0, 0.0], [0.0, 3.9425, 0.0], [0.0, 0.0, 3.9425]], "fractional_sites": [["Hf", 0.0, 0.0, 0.0], ["Ir", 0.0, 0.5, 0.5], ["Ir", 0.5, 0.0, 0.5], ["Ir", 0.5, 0.5, 0.0]]}, "largest_difference_from_a_fuller_solution_on_the_Cartesian_axes_at_5_to_20_nm_percent": {"r²SCAN": 0.4, "PBEsol": 0.2, "RPBE": 0.3, "r²SCAN with spin–orbit coupling": 0.1}, "widths_nm": [2, 3, 4, 5, 7, 10, 15, 20, 30, 50], "mean_resistivity_uohm_cm": {"r²SCAN": {"bulk": 10.5, "film": [29.9, 24.2, 21.1, 19.2, 16.8, 15.0, 13.5, 12.7, 12.0, 11.4], "line": [52.4, 38.9, 32.0, 27.8, 22.9, 19.2, 16.3, 14.8, 13.4, 12.2]}, "PBEsol": {"bulk": 10.6, "film": [29.1, 23.6, 20.7, 18.8, 16.6, 14.9, 13.5, 12.8, 12.0, 11.4], "line": [49.9, 37.3, 30.8, 26.9, 22.4, 18.9, 16.1, 14.7, 13.3, 12.2]}, "RPBE": {"bulk": 12.5, "film": [32.1, 26.3, 23.1, 21.1, 18.8, 16.9, 15.4, 14.7, 13.9, 13.3], "line": [53.9, 40.6, 33.7, 29.6, 24.8, 21.1, 18.2, 16.7, 15.3, 14.1]}, "r²SCAN with spin–orbit coupling": {"bulk": 13.1, "film": [34.0, 27.8, 24.4, 22.3, 19.8, 17.8, 16.3, 15.5, 14.7, 14.0], "line": [57.6, 43.2, 35.8, 31.4, 26.2, 22.3, 19.2, 17.6, 16.1, 14.9]}}, "least_and_most_of_the_orientations_tried_in_r²SCAN_uohm_cm": {"film": {"5 nm": [17.5, 20.0], "10 nm": [14.3, 15.4], "20 nm": [12.5, 12.9]}, "line": {"5 nm": [25.3, 29.0], "10 nm": [18.3, 19.8], "20 nm": [14.5, 15.1]}}, "by_top_face_in_r²SCAN_uohm_cm": {"(001), with the current along [100]": {"film": {"5 nm": 19.8, "10 nm": 15.3, "20 nm": 12.9}, "line": {"5 nm": 28.8, "10 nm": 19.7, "20 nm": 15.0}}, "(001), with the current at right angles to [100]": {"film": {"5 nm": 19.8, "10 nm": 15.3, "20 nm": 12.9}, "line": {"5 nm": 28.8, "10 nm": 19.7, "20 nm": 15.0}}, "(110), with the current along [001]": {"film": {"5 nm": 18.9, "10 nm": 14.9, "20 nm": 12.7}, "line": {"5 nm": 28.7, "10 nm": 19.6, "20 nm": 15.0}}, "(110), with the current at right angles to [001]": {"film": {"5 nm": 17.5, "10 nm": 14.3, "20 nm": 12.5}, "line": {"5 nm": 27.7, "10 nm": 19.2, "20 nm": 14.8}}, "(111), with the current along [10-1]": {"film": {"5 nm": 19.1, "10 nm": 15.0, "20 nm": 12.7}, "line": {"5 nm": 27.9, "10 nm": 19.3, "20 nm": 14.9}}, "(111), with the current at right angles to [10-1]": {"film": {"5 nm": 19.1, "10 nm": 15.0, "20 nm": 12.7}, "line": {"5 nm": 27.6, "10 nm": 19.1, "20 nm": 14.8}}}, "mean_resistivity_of_a_10_nm_line": {"range_across_methods_as_percent_of_their_mean": 17.0, "over_copper's_in_the_same_functional": {"r²SCAN": 2.37, "PBEsol": 2.35, "RPBE": 2.43, "r²SCAN with spin–orbit coupling": 2.74}}, "mean_resistivity_of_a_5_nm_line": {"range_across_methods_as_percent_of_their_mean": 15.0, "over_copper's_in_the_same_functional": {"r²SCAN": 1.91, "PBEsol": 1.88, "RPBE": 1.92, "r²SCAN with spin–orbit coupling": 2.16}}, "run_times": ["r²SCAN relaxation of the crystal, with a search for lower electronic states, in the DFT code (4 atoms): 28 s on 32 vCPUs (AMD EPYC).", "PBEsol relaxation of the crystal, with a search for lower electronic states, in the DFT code (4 atoms): 33 s on 32 vCPUs (Intel Xeon).", "RPBE relaxation of the crystal, with a search for lower electronic states, in the DFT code (4 atoms): 40 s on 32 vCPUs (Intel Xeon).", "r²SCAN phonons and phonon-limited resistivity, in the DFT code (4 atoms): 1,093 s on 32 vCPUs (AMD EPYC 9755).", "PBEsol phonons and phonon-limited resistivity, in the DFT code (4 atoms): 490 s on 32 vCPUs (AMD EPYC 9755).", "RPBE phonons and phonon-limited resistivity, in the DFT code (4 atoms): 544 s on 32 vCPUs (AMD EPYC 9755).", "r²SCAN with spin–orbit coupling phonons and phonon-limited resistivity, in the DFT code (4 atoms): 2,232 s on 32 vCPUs (Intel Xeon)."]}